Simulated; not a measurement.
{"formula": "CoFe2O4", "space_group": "Fd-3m", "property": "relaxed structure and formation energy", "method": {"name": "r²SCAN+U (U = 2.3 eV on Co and 2.5 eV on Fe)", "program": "dft", "known_error": "On oxides and halides with a U in our tests, it missed measured formation enthalpies by 0.03 eV per atom and volumes by 1% on average. Its competing phases and elements may have used any of our builds. Put on one zero, their energies agreed within 0.13 meV per atom in nine of ten, but about one magnetic run in fifty ended in another state."}, "notes": ["A learned potential took the relaxation's first steps, and DFT finished it. No distortion of lower symmetry was looked for, except any that an order of spins or orbitals brings, so the crystal may be unstable against one.", "The hull is built from a list of measured and predicted phases of these elements, in the same method. Most of those were relaxed by a learned potential and then loosely by DFT, which in a few left the potential's cell as it was.", "The energies of the metals with a U, and of O₂, F₂ and Cl₂, each have a shift that is fitted to measured formation enthalpies.", "The formation energy is relative to Co's fitted energy, Fe's fitted energy and O₂'s fitted energy.", "In our tests on oxides, the gap in r²SCAN with a U missed measured ones by 0.5 eV on average, and was about as often too wide as too narrow.", "r²SCAN+U can choose the wrong magnetic order, or give one to a crystal that really has none."], "caution": "Some of these results are doubtful; see the notes after them.", "structure": {"origin_choice": 2, "cell": {"a": 8.453}, "sites": [["Co", "8a", 0.125, 0.125, 0.125], ["Fe", "16d", 0.5, 0.5, 0.5], ["O", "32e", 0.2598, 0.2598, 0.2598]], "relaxed_in": "r²SCAN+U (U = 2.3 eV on Co and 2.5 eV on Fe)", "before_relaxation": {"source": "a calculated one from the Materials Project", "space_group": "Fd-3m", "origin_choice": 2, "cell": {"a": 8.446}, "sites": [["Co", "8a", 0.125, 0.125, 0.125], ["Fe", "16d", 0.5, 0.5, 0.5], ["O", "32e", 0.2592, 0.2592, 0.2592]]}}, "values": {"formation_energy_eV_per_atom": -1.589, "energy_above_hull_meV_per_atom": 11, "band_gap_eV": 0.94, "gap_is_direct": false, "least_direct_gap_eV": 1.78, "density_g_per_cm3": 5.16, "volume_Å3_per_atom": 10.79, "magnetic_order": "ferrimagnetic", "kind_of_order_is_decided_in_this_method": true, "net_moment_μB_per_formula_unit": 7.0, "dimensions_of_bonding": 3, "is_polar": false, "nearest_neighbours_Å": {"Co–O": 1.97, "Fe–O": 2.03}, "neighbours": {"Co": "4 O at 1.97 Å [CoO₄ tetrahedron]", "Fe": "6 O at 2.03 Å [FeO₆ octahedron, angles 85 to 95°]", "O": "1 Co at 1.97 Å and 3 Fe at 2.03 Å"}, "shortest_distances_of_other_pairs_Å": {"Fe–Fe": 2.99, "Co–Fe": 3.5, "Co–Co": 3.66}, "lowest_mixture_of_other_formulas": [{"formula": "Fe2O3", "space_group": "R-3c", "share_of_atoms": 0.714, "formation_energy_eV_per_atom": -1.703, "structure_is_from": "the Materials Project"}, {"formula": "CoO", "space_group": "P6_3mc", "share_of_atoms": 0.286, "formation_energy_eV_per_atom": -1.233, "structure_is_from": "the Materials Project"}], "energy_above_that_mixture_meV_per_atom": -20}, "measured": ["Measured: density 5.29 g/cm³ (spinel, X-ray density).", "Measured: formation enthalpy -1087.8 kJ/mol.", "Measured: formation enthalpy -1089 kJ/mol (298 K).", "Measured: saturation moment per atom 0.529 μB (spinel, 0 K).", "Measured: saturation moment per atom 0.529 μB (spinel)."], "notes_on_the_results": {"notes": ["Through its 4 O, Co shares corners with 12 Fe. Through its 6 O, Fe shares edges with 6 Fe, and corners with 6 Co.", "The crystal lies 11 meV per atom above another structure of this formula, one from the Materials Project in space group Imma. That structure has a formation energy of −1.600 eV per atom and 10.6 Å³ per atom, and is listed with 14 atoms in its primitive cell. On its own mesh of k-points, that structure's gap is 1.4 eV in r²SCAN+U (a full calculation may find another magnetic order, and a gap that differs by about 1 eV).", "The CoO in the mixture lies 4 meV per atom below its usual form, which is in space group Fm-3m (COD 1533087).", "Occupations of the d shells' natural orbitals, out of 1 for each spin, with U = 2.3 eV on Co and 2.5 eV on Fe: Co, majority 0.99 × 5 and minority 1.00 × 2, 0.10 × 3; Fe, majority 1.00 × 3, 0.99 × 2 and minority 0.28 × 2, 0.08 × 3.", "The electrons with a U may settle in several states, and this is the lowest that a search found in this cell.", "The band gap runs from the top of the valence bands at Γ in the majority spin to the bottom of the conduction bands at Γ in the other. The least direct gap within one spin lies at Γ."]}, "run_times": {"relaxation_and_ground_state": ["r²SCAN+U single point, 18 runs (spin-polarised): from 7 s (14 atoms, 4×4×4 k-mesh, light settings) to 41 s (14 atoms, 4×4×4 k-mesh) on 4 vCPUs, summing to 3.9 min.", "r²SCAN+U single point (28 atoms, 32 k-points, spin-polarised, light settings): 11 s on 16 vCPUs (AMD EPYC).", "r²SCAN+U search for the lowest filling of the orbitals, 4 runs (14 atoms, 16 k-points, spin-polarised, light settings): 5 s to 3.9 min each on 4 vCPUs, summing to 8.2 min.", "r²SCAN+U relaxation, 6 runs (14 atoms, spin-polarised): from 10 s (5×5×5 k-mesh, 2 steps) to 23 s (75 k-points, 9 steps) on 4 vCPUs, summing to 1.8 min.", "r²SCAN+U single point, 2 runs (14 atoms, 4×4×4 k-mesh): 5 s (light settings) and 38 s (spin-polarised) on 4 vCPUs.", "r²SCAN+U single point with band energies (14 atoms, 7×7×7 k-mesh, bands at 48 k-points, spin-polarised): 9 s on 16 vCPUs (AMD EPYC).", "r²SCAN+U single point with band energies (14 atoms, 7×7×7 k-mesh, bands at 2 k-points, spin-polarised): 12 s on 4 vCPUs (AMD EPYC).", "Together these used 64 vCPU-minutes."]}}